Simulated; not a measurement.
{"material": "amorphous C₅₉B₄₁ at 2.167 g/cm³", "family": "covalent amorphous films", "design": {"base": "B", "second": "C", "second_percent": 59, "third": null, "third_percent": 0, "fourth": null, "fourth_percent": 0, "packing": 72}, "nominal_atomic_percent": {"B": 41.0, "C": 59.0}, "method": "One cell of this glass, which learned potentials quenched from the melt and DFT then relaxed. One cell's values scatter about the glass's. Springs hindered gas molecules from forming while it was hot, and where there is Si they also hinder any O from bonding to C or H. The density is an input. So fast a quench leaves far more dangling bonds than a real film has, and the composition may really crystallise or unmix. VASP then calculated the cells in r²SCAN+rVV10 at one k-point, without spin. A cell counts as relaxed if no force is over 0.15 eV/Å. A learned potential proposes how the ions follow a strain or a field, and directions in which it slides are pinned. That can leave one cell's modulus a fifth too high. The moduli are Voigt's averages, an upper bound. Neighbours are counted within 0.4 Å of the sum of their covalent radii but not across four-membered rings, and their means are over the atoms other than hydrogen. The mean bond length averages each kind of bond's median, and leaves out bonds to hydrogen. The formation energy is from the elements' crystals and molecules, whose runs had their own cutoff and k-meshes, with no correction. The electrons' responses are plain r²SCAN's. The spectrum is of independent electrons on a finer mesh, with the empty bands raised by HSE06's shift. The index is at 633 nm, from ε∞ in a finite field, with that spectrum's dispersion. A defect's absorption can pull a cell's index below √ε∞.", "check_against_measurements": {"summary": "Against measurements on deposited films, at their measured densities, this method's mean error, and its root-mean-square error in a change, were: Young's modulus 15% high and 31% (9 cases, and 4 with no value); index 31% high and 76% (10 cases, and 7 with no value); dielectric constant κ 4% low and 23% (13 cases, and 1 with no value). Over amorphous materials of all sorts, they were 1% high and 2% for 50 bond lengths, and 1% high and 13% for 53 coordination numbers. The index did no better than predicting no change. No formation energy or thermal conductivity was compared.", "properties": {"Young's modulus": {"bar": "missed, with an error in a change of 31%, against a bar of 22% and 143% for predicting no change", "least_change_taken_as_resolved": "37%"}, "dielectric constant κ": {"bar": "missed, with an error in a change of 23%, against a bar of 15% and 40% for predicting no change", "least_change_taken_as_resolved": "27%"}, "mean bond length": {"bar": "missed, with an error in a change of 2.7% among films, against a bar of 2% and 22% for predicting no change", "least_change_taken_as_resolved": "4%"}, "mean coordination number": {"bar": "missed, with an error in a change of 13% (15% among films), against a bar of 10% and 69% for predicting no change", "least_change_taken_as_resolved": "17%"}}, "failed": {"refractive index": "an error in a change of 76%, against a bar of 3.5% and 18% for predicting no change"}}, "atoms_in_the_cell": {"B": 40, "C": 58}, "density_g_per_cm3": 2.167, "youngs_modulus_gpa": 256.96, "mean_coordination": 3.429, "mean_bond_length_angstrom": 1.586, "formation_energy_ev_per_atom": 0.44, "pressure_gpa": -6.435, "bulk_modulus_gpa": 177.829, "shear_modulus_gpa": 102.036, "failures": [], "structure_from_the_learned_potential": {"cubic_cell_side_angstrom": 9.529, "positions_angstrom": {"B": [[6.395, 3.95, 5.191], [4.121, 3.179, 4.011], [6.872, 3.621, 7.698], [2.66, 6.728, 4.932], [6.784, 8.883, 5.48], [5.042, 7.589, 1.831], [2.799, 0.993, 2.304], [5.606, 1.023, 4.943], [7.744, 2.616, 5.948], [0.088, 3.781, 7.475], [3.487, 5.163, 8.559], [5.635, 0.104, 7.814], [8.249, 6.142, 7.564], [1.38, 2.304, 5.641], [9.027, 3.325, 3.793], [1.955, 3.38, 0.833], [7.288, 8.314, 3.15], [1.198, 8.002, 3.068], [4.952, 4.465, 6.527], [2.949, 2.843, 7.699], [9.389, 1.547, 9.462], [6.418, 4.75, 9.489], [2.145, 6.899, 6.742], [4.19, 8.801, 6.067], [2.762, 4.761, 1.405], [0.362, 8.37, 9.318], [0.143, 5.995, 4.621], [8.753, 0.914, 2.455], [9.285, 7.926, 4.387], [1.561, 1.268, 9.153], [0.898, 6.001, 8.752], [9.242, 6.321, 1.638], [1.966, 9.229, 5.385], [1.008, 5.286, 3.004], [3.937, 0.344, 0.859], [1.881, 2.451, 2.7], [1.616, 4.965, 6.679], [4.437, 8.783, 3.62], [4.789, 5.592, 4.189], [7.662, 2.676, 1.029]], "C": [[0.516, 2.159, 4.268], [1.469, 9.394, 0.134], [0.672, 3.041, 1.696], [5.281, 9.005, 0.945], [9.078, 2.056, 1.374], [8.299, 5.289, 5.03], [3.253, 1.363, 6.961], [5.285, 8.965, 4.97], [0.831, 9.1, 4.23], [2.865, 3.633, 3.199], [2.655, 2.325, 9.33], [6.953, 0.275, 6.836], [9.351, 5.205, 7.997], [7.802, 7.441, 8.306], [5.934, 6.286, 9.382], [7.49, 0.039, 2.285], [6.425, 1.763, 0.795], [2.548, 5.07, 2.994], [2.463, 8.206, 2.193], [6.811, 1.4, 5.821], [4.62, 1.717, 3.947], [8.532, 4.908, 1.625], [1.376, 6.05, 5.542], [3.429, 6.214, 3.619], [6.498, 4.741, 6.653], [2.229, 1.077, 6.003], [7.565, 4.238, 0.9], [0.233, 0.861, 3.715], [8.161, 0.275, 7.724], [3.973, 1.75, 0.24], [2.891, 7.966, 5.874], [6.171, 7.282, 2.893], [6.512, 7.473, 8.884], [1.532, 3.406, 6.802], [0.307, 6.736, 3.128], [8.629, 1.543, 8.142], [5.54, 3.523, 8.726], [5.787, 8.731, 9.1], [6.061, 6.403, 3.955], [7.889, 3.807, 4.742], [4.803, 6.382, 0.725], [2.515, 9.237, 1.188], [5.299, 2.329, 0.088], [2.249, 5.859, 7.897], [3.645, 7.601, 2.832], [0.37, 6.907, 0.379], [4.292, 0.437, 7.148], [4.009, 0.722, 3.193], [4.284, 3.971, 7.863], [7.798, 7.923, 4.663], [7.191, 6.531, 4.898], [6.443, 0.435, 1.364], [4.866, 4.202, 4.923], [8.317, 2.809, 7.426], [7.461, 5.801, 6.196], [0.011, 4.161, 2.489], [8.645, 8.618, 8.345], [3.778, 5.497, 0.55]]}}, "structure_relaxed_by_dft": {"cubic_cell_side_angstrom": 9.529, "positions_angstrom": {"B": [[6.372, 3.946, 5.267], [4.017, 3.241, 4.215], [6.888, 3.609, 7.802], [2.617, 6.63, 4.915], [6.7, 8.868, 5.45], [5.072, 7.563, 1.813], [3.356, 1.708, 2.104], [5.6, 1.073, 4.938], [7.713, 2.654, 5.975], [0.12, 3.807, 7.45], [3.505, 5.083, 8.534], [5.62, 0.053, 7.8], [8.276, 6.162, 7.538], [1.341, 2.229, 5.674], [8.995, 3.302, 3.819], [1.857, 3.494, 0.761], [7.328, 8.271, 3.098], [1.237, 7.988, 2.965], [4.987, 4.462, 6.58], [2.927, 2.772, 7.743], [9.391, 1.583, 9.403], [6.423, 4.721, 0.017], [2.536, 7.054, 7.085], [4.13, 8.838, 6.023], [2.654, 4.92, 1.342], [0.386, 8.303, 9.217], [0.087, 5.963, 4.604], [8.808, 0.898, 2.408], [9.251, 7.93, 4.305], [1.515, 1.229, 9.211], [0.945, 6.003, 8.748], [9.233, 6.324, 1.645], [1.902, 9.175, 5.379], [1.004, 5.269, 3.169], [3.939, 0.246, 0.763], [1.856, 2.593, 2.763], [1.547, 4.953, 6.606], [4.293, 8.88, 3.601], [4.801, 5.624, 4.191], [7.664, 2.668, 1.07]], "C": [[0.516, 2.13, 4.262], [1.587, 9.261, 9.474], [0.688, 3.069, 1.699], [5.303, 8.986, 0.939], [9.111, 2.041, 1.344], [8.251, 5.294, 5.035], [3.2, 1.288, 7.021], [5.187, 9.003, 4.908], [0.865, 9.07, 4.143], [2.787, 3.68, 3.391], [2.551, 2.374, 9.342], [6.942, 0.261, 6.802], [9.425, 5.262, 7.9], [7.805, 7.416, 8.277], [5.953, 6.245, 9.404], [7.538, 0.014, 2.256], [6.399, 1.768, 0.886], [2.609, 5.092, 2.926], [2.456, 8.078, 2.009], [6.798, 1.428, 5.815], [4.552, 1.803, 4.036], [8.535, 4.904, 1.662], [1.4, 5.759, 5.278], [3.438, 6.264, 3.623], [6.502, 4.745, 6.78], [2.16, 0.985, 6.044], [7.571, 4.22, 0.943], [0.301, 0.841, 3.642], [8.13, 0.26, 7.701], [3.86, 1.832, 0.544], [2.83, 7.886, 5.915], [6.229, 7.237, 2.842], [6.513, 7.443, 8.878], [1.541, 3.37, 6.806], [0.295, 6.763, 3.094], [8.576, 1.542, 8.141], [5.52, 3.467, 8.797], [5.816, 8.698, 9.076], [6.079, 6.392, 3.917], [7.857, 3.802, 4.76], [4.796, 6.363, 0.7], [2.586, 8.958, 0.904], [5.267, 2.351, 0.238], [2.297, 5.85, 7.861], [3.653, 7.627, 2.802], [0.423, 6.9, 0.394], [4.251, 0.36, 7.214], [3.949, 0.857, 3.199], [4.28, 3.905, 7.876], [7.776, 7.921, 4.686], [7.178, 6.514, 4.903], [6.452, 0.423, 1.407], [4.867, 4.262, 4.981], [8.298, 2.829, 7.469], [7.441, 5.794, 6.224], [9.516, 4.154, 2.555], [8.627, 8.608, 8.325], [3.713, 5.561, 0.466]]}}, "run_times": ["melt and quenches on learned NEPs in LAMMPS, and an anneal on PET-MAD-S 1.6, 6 runs (98 to 102 atoms): 4,723 to 5,412 s each on 4 vCPUs (AMD EPYC).", "r²SCAN+rVV10 relaxation in VASP, 6 runs (98 to 102 atoms): 509 to 1,732 s each on 16 vCPUs (AMD EPYC, Intel Xeon).", "r²SCAN response to a field in VASP, 3 runs (98 to 102 atoms): 1,133 to 1,661 s each on 16 vCPUs (AMD EPYC, Intel Xeon).", "r²SCAN+rVV10 force constants in VASP (98 atoms): 579 s on 16 vCPUs (AMD EPYC).", "r²SCAN+rVV10 elastic constants in VASP, 6 runs (98 to 102 atoms): 731 to 1,319 s each on 16 vCPUs (AMD EPYC, Intel Xeon).", "HSE06 levels in VASP, 4 runs (98 to 102 atoms): 34 to 91 s each on 16 vCPUs (AMD EPYC, Intel Xeon).", "r²SCAN optical spectrum in VASP, 4 runs (98 to 102 atoms): 212 to 315 s each on 16 vCPUs (AMD EPYC).", "r²SCAN+rVV10 force constants in VASP, with no result, 2 runs: 386 to 738 s each on 16 vCPUs (AMD EPYC).", "r²SCAN response to a field in VASP, with no result: 3,418 s on 16 vCPUs (AMD EPYC)."]}